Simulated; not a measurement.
{"material": "amorphous SiO₂/largely crystalline HfO₂ with an oxide layer of 50% Cs and 50% Sc", "family": "dipole layers between amorphous silica and largely crystalline hafnia", "design": {"dopant": "Cs", "codopant": "Sc", "share": 50}, "added_cations_1e14_per_cm2": {"Cs": 3.63, "Sc": 3.63}, "method": "Learned potentials made this structure. NEP89 quenched the two films, and PET-MAD relaxed them, and then, with every mass set to 25 u, melted the middle of the stack at 5000 K, held it at 3200 K for 4.5 ps, cooled it to 1400 K in 9 ps and then to 100 K, and relaxed it. r²SCAN at 500 eV (PAW, Γ point, dipole correction) then relaxed it for up to 12 steps, towards 0.12 eV/Å. Atoms tagged 0 stayed where the potentials put them, and those tagged 2 moved as one body. The undoped stacks' and crystalline oxides' values were calculated beforehand in the DFT code, with the same PAW files. A threshold shift is the vacuum step of a blank, which is the same stack with a layer of HfO₂, less this stack's.", "check_against_measurements": "This method missed its check: for six elements, differences between mean shifts were 0.32 V off, where 0.25 was allowed and predicting no change gives 0.44. That supports a large change's direction, and not its size. The other quantities are unchecked. No measured shift was compared for Cs. Measured with Sc alone, in other stacks: −0.05 V for a whole film of its oxide, with fixed charge taken out (Adachi et al., ECS Transactions 11(4), 157, 2007).", "limits": "There is no silicon channel, gate metal or fixed charge, and the layer was put at the interface by hand. The potentials have no explicit long-range electrostatics. PET-MAD's energies favour large dipoles more than r²SCAN's do, so it probably exaggerates differences between layers. The slab's free faces can set its gap. The melt's height is fixed by an assumed volume for each oxide, which the added thickness mostly repeats.", "note": "This is one small glass. Its step scatters from glass to glass by 0.6 to 1.2 V, depending on the layer, so only the mean of many is a prediction. A state's shares are as the DFT code divides it among the atoms, and another division would give other shares.", "zero_of_the_shifts": "The blank only adds HfO₂ to HfO₂, which should shift nothing, yet its vacuum step lies 0.26 ± 0.05 V from that of the stack with no layer, for an unknown cause. So the zero of these shifts is unsure by about that much, and those from the blank were mostly more negative than the measured ones.", "threshold_shift_of_all_cells_V": {"mean": -1.004, "standard_error": 0.094, "cells": 127, "mean_from_the_stack_with_no_layer": -0.738}, "r2SCAN": {"vacuum_step_hafnia_less_silica_eV": 2.343, "slab_gap_eV": 1.648, "highest_filled_state_shares": {"Si": 0.0, "O": 0.91, "Hf": 0.02, "Sc": 0.04, "Cs": 0.03}, "lowest_empty_state_shares": {"Si": 0.31, "O": 0.67, "Hf": 0.0, "Sc": 0.0, "Cs": 0.02}, "threshold_shift_V": -4.318, "largest_force_left_eV_per_angstrom": 0.116, "dopants": {"Cs": {"effective_coordination_number": 5.79, "oxygen_bond_angstrom": 3.061, "share_of_its_oxygens_on_Si": 0.69, "share_of_its_oxygens_on_Hf": 0.31}, "Sc": {"effective_coordination_number": 5.12, "oxygen_bond_angstrom": 2.089, "share_of_its_oxygens_on_Si": 0.35, "share_of_its_oxygens_on_Hf": 0.65}}, "Si_O_Si_bridges": 45, "oxygens_on_one_Si": 6, "O_O_bonds": 0}, "structure_from_the_learned_potentials": {"cell_angstrom": [10.5, 10.5, 30.0], "elements": "Si Si O O O Si O Si Si O O Si O O Si O O O O O O Si O O Si Si Si Si O O O Si O O O O Si O Si O O O O O Si O O O Si O O Si O Si O O Si O O O Si O Si O O O O O Si O Si O O O O Hf O Hf O Hf O O Hf O Hf Hf O O Hf O O O Hf O Hf O Hf O O O Hf O Hf O Hf Hf O Hf O O O O O O O O O O O O Hf O O O O Hf Hf O O Hf O O O Hf Hf Hf O Hf O O Hf O O O O Sc O O O Cs O Cs Sc Cs O Sc O Sc O Cs", "tags": "0110110001000111101101101011110110011101111111001001001110100000110001002121111122221222211212122111112211122121112121212212121212222122211122111111111111111111", "positions_angstrom": [[5.265, 9.789, 6.421], [7.677, 5.649, 9.481], [1.297, 5.009, 16.143], [4.364, 3.748, 6.826], [0.062, 6.759, 10.92], [2.966, 4.901, 11.266], [2.082, 4.79, 7.476], [4.171, 7.804, 8.434], [0.012, 1.104, 7.148], [3.385, 9.226, 12.121], [4.382, 6.175, 8.154], [0.307, 8.926, 6.156], [2.952, 1.602, 7.631], [9.348, 0.845, 13.052], [9.54, 7.935, 11.389], [7.937, 1.204, 15.31], [6.704, 5.355, 12.824], [5.263, 8.869, 7.798], [6.905, 4.87, 15.399], [8.777, 5.046, 10.57], [6.665, 4.502, 8.947], [4.049, 7.85, 11.562], [1.766, 2.908, 9.346], [0.81, 10.486, 6.26], [0.061, 10.273, 13.251], [8.231, 9.89, 6.393], [10.173, 8.765, 16.116], [6.806, 6.72, 12.006], [3.424, 3.871, 12.419], [1.521, 0.404, 12.782], [0.596, 0.721, 8.646], [6.87, 4.157, 13.994], [1.35, 4.703, 11.073], [3.448, 6.298, 5.785], [4.139, 8.991, 5.495], [10.329, 9.078, 12.155], [2.868, 0.271, 11.882], [5.719, 3.063, 11.216], [2.056, 1.378, 8.964], [1.108, 8.287, 16.692], [9.071, 8.507, 9.948], [10.483, 9.622, 14.71], [6.699, 6.561, 10.393], [5.508, 3.183, 13.806], [10.433, 5.214, 10.423], [4.032, 1.309, 12.428], [1.498, 8.148, 5.365], [10.365, 4.466, 8.953], [8.926, 1.951, 14.295], [6.758, 9.815, 5.735], [2.825, 8.132, 7.576], [5.415, 3.698, 9.739], [8.307, 6.558, 8.246], [2.994, 7.885, 5.968], [4.163, 8.109, 9.985], [2.66, 0.597, 10.27], [4.669, 2.823, 12.489], [8.932, 0.849, 6.785], [8.227, 7.498, 12.26], [9.318, 9.075, 5.467], [3.603, 5.219, 7.046], [0.397, 2.699, 7.037], [4.455, 2.186, 7.432], [5.073, 0.924, 6.595], [3.993, 4.496, 10.009], [3.227, 6.449, 11.731], [5.297, 2.321, 8.831], [10.45, 8.149, 7.575], [1.056, 3.74, 8.146], [5.495, 7.67, 12.313], [9.045, 8.014, 8.404], [8.076, 9.159, 7.826], [2.169, 5.749, 24.575], [3.826, 9.79, 18.906], [9.164, 5.749, 24.572], [9.242, 8.628, 19.351], [0.466, 9.821, 19.133], [3.966, 6.111, 20.373], [2.244, 9.834, 20.98], [7.363, 0.742, 20.547], [9.158, 2.939, 24.631], [2.163, 0.498, 24.581], [0.416, 1.79, 24.209], [0.42, 0.537, 22.625], [8.942, 3.489, 18.931], [9.171, 9.628, 23.112], [9.169, 0.5, 24.583], [0.415, 3.263, 22.823], [3.917, 7.038, 24.207], [3.704, 7.319, 18.682], [5.74, 7.204, 20.265], [5.666, 8.188, 24.634], [7.446, 6.106, 20.443], [5.662, 0.498, 24.568], [2.163, 8.53, 19.272], [7.424, 0.531, 22.625], [2.167, 4.376, 23.104], [0.407, 7.168, 18.928], [0.469, 4.277, 19.102], [2.031, 1.836, 20.445], [5.626, 3.326, 19.484], [5.657, 9.962, 20.95], [9.162, 4.374, 23.105], [7.402, 5.785, 22.625], [0.429, 5.833, 20.518], [3.98, 0.619, 20.457], [1.847, 2.547, 17.431], [5.66, 4.378, 23.108], [2.169, 2.941, 24.632], [9.078, 4.643, 20.862], [2.167, 8.191, 24.633], [7.545, 9.819, 19.121], [6.05, 10.141, 17.154], [4.004, 4.61, 18.958], [7.421, 8.509, 22.822], [9.263, 1.885, 20.362], [5.662, 5.746, 24.586], [9.201, 7.196, 20.833], [3.904, 0.529, 22.62], [9.317, 7.342, 15.914], [5.667, 9.62, 23.104], [5.659, 2.939, 24.632], [2.21, 4.642, 20.95], [3.918, 8.505, 22.814], [5.696, 1.961, 20.948], [3.912, 1.789, 24.201], [2.366, 3.32, 19.126], [3.914, 3.253, 22.807], [5.673, 4.71, 20.998], [7.416, 7.038, 24.209], [0.42, 8.509, 22.812], [0.421, 5.786, 22.62], [7.409, 3.259, 22.813], [0.381, 0.702, 20.57], [0.419, 7.042, 24.203], [2.168, 9.627, 23.106], [3.921, 5.782, 22.623], [5.688, 8.615, 18.43], [9.17, 9.9, 21.035], [2.175, 7.148, 20.74], [7.412, 1.792, 24.203], [9.172, 8.189, 24.635], [6.018, 7.355, 16.942], [7.165, 4.698, 18.849], [9.263, 4.851, 17.278], [7.855, 0.67, 17.283], [7.162, 2.073, 18.848], [4.111, 2.066, 18.972], [7.91, 7.219, 18.684], [3.359, 0.564, 16.191], [10.343, 2.47, 14.781], [8.197, 1.186, 10.308], [7.617, 6.088, 16.959], [6.831, 9.077, 14.682], [9.216, 9.598, 17.124], [0.292, 3.322, 16.502], [8.095, 3.182, 13.535], [0.27, 6.282, 17.022], [9.424, 2.147, 17.578], [3.919, 5.744, 15.866]]}, "structure_after_r2SCAN": {"cell_angstrom": [10.5, 10.5, 30.0], "elements": "Si Si O O O Si O Si Si O O Si O O Si O O O O O O Si O O Si Si Si Si O O O Si O O O O Si O Si O O O O O Si O O O Si O O Si O Si O O Si O O O Si O Si O O O O O Si O Si O O O O Hf O Hf O Hf O O Hf O Hf Hf O O Hf O O O Hf O Hf O Hf O O O Hf O Hf O Hf Hf O Hf O O O O O O O O O O O O Hf O O O O Hf Hf O O Hf O O O Hf Hf Hf O Hf O O Hf O O O O Sc O O O Cs O Cs Sc Cs O Sc O Sc O Cs", "tags": "0110110001000111101101101011110110011101111111001001001110100000110001002121111122221222211212122111112211122121112121212212121212222122211122111111111111111111", "positions_angstrom": [[5.265, 9.789, 6.421], [7.688, 5.646, 9.495], [1.675, 5.304, 15.695], [4.364, 3.748, 6.826], [0.094, 6.793, 10.869], [3.016, 4.92, 11.301], [2.082, 4.79, 7.476], [4.171, 7.804, 8.434], [0.012, 1.104, 7.148], [3.464, 9.278, 12.085], [4.382, 6.175, 8.154], [0.307, 8.926, 6.156], [2.952, 1.602, 7.631], [9.521, 1.034, 12.867], [9.605, 7.999, 11.356], [8.327, 1.444, 15.213], [6.739, 5.426, 12.806], [5.263, 8.869, 7.798], [7.208, 4.926, 15.353], [8.803, 5.058, 10.572], [6.665, 4.502, 8.947], [4.105, 7.881, 11.569], [1.76, 2.904, 9.34], [0.81, 10.486, 6.26], [0.181, 10.42, 13.072], [8.231, 9.89, 6.393], [10.541, 8.896, 15.907], [6.868, 6.786, 12.006], [3.516, 3.885, 12.427], [1.63, 0.538, 12.615], [0.596, 0.721, 8.646], [7.055, 4.232, 13.958], [1.404, 4.741, 11.037], [3.448, 6.298, 5.785], [4.139, 8.991, 5.495], [10.405, 9.208, 11.99], [3.006, 0.33, 11.826], [5.792, 3.105, 11.201], [2.056, 1.378, 8.964], [1.522, 8.405, 16.265], [9.08, 8.53, 9.92], [10.606, 9.773, 14.502], [6.74, 6.595, 10.388], [5.687, 3.224, 13.791], [10.461, 5.236, 10.428], [4.179, 1.345, 12.379], [1.498, 8.148, 5.365], [10.365, 4.466, 8.953], [9.218, 2.184, 14.122], [6.758, 9.815, 5.735], [2.825, 8.132, 7.576], [5.424, 3.704, 9.744], [8.307, 6.558, 8.246], [2.994, 7.885, 5.968], [4.166, 8.113, 9.972], [2.78, 0.616, 10.201], [4.792, 2.872, 12.512], [8.932, 0.849, 6.785], [8.304, 7.552, 12.234], [9.318, 9.075, 5.467], [3.603, 5.219, 7.046], [0.397, 2.699, 7.037], [4.455, 2.186, 7.432], [5.073, 0.924, 6.595], [4.004, 4.498, 10.002], [3.298, 6.473, 11.734], [5.297, 2.321, 8.831], [10.45, 8.149, 7.575], [1.056, 3.74, 8.146], [5.568, 7.756, 12.281], [9.045, 8.014, 8.404], [8.076, 9.159, 7.826], [2.834, 6.063, 24.41], [4.441, 10.091, 18.779], [9.83, 6.063, 24.407], [9.902, 8.9, 19.176], [1.135, 10.095, 18.951], [4.627, 6.384, 20.246], [2.889, 10.165, 20.835], [8.014, 1.018, 20.395], [9.823, 3.254, 24.466], [2.829, 0.812, 24.416], [1.081, 2.104, 24.044], [1.085, 0.851, 22.461], [9.596, 3.742, 18.738], [9.836, 9.942, 22.947], [9.835, 0.814, 24.418], [1.08, 3.577, 22.658], [4.582, 7.353, 24.043], [4.342, 7.626, 18.581], [6.422, 7.486, 20.096], [6.332, 8.503, 24.47], [8.127, 6.377, 20.289], [6.327, 0.812, 24.403], [2.806, 8.815, 19.231], [8.09, 0.846, 22.46], [2.833, 4.69, 22.939], [1.11, 7.466, 18.737], [1.11, 4.642, 18.86], [2.636, 2.131, 20.182], [6.268, 3.611, 19.319], [6.296, 10.255, 20.752], [9.827, 4.688, 22.941], [8.068, 6.099, 22.46], [1.083, 6.136, 20.348], [4.622, 0.943, 20.305], [2.52, 3.036, 17.127], [6.325, 4.693, 22.943], [2.834, 3.255, 24.467], [9.743, 4.928, 20.66], [2.832, 8.505, 24.468], [8.177, 10.067, 18.988], [6.627, 10.41, 17.059], [4.658, 4.915, 18.787], [8.086, 8.823, 22.658], [9.922, 2.174, 20.175], [6.327, 6.061, 24.421], [9.882, 7.49, 20.678], [4.57, 0.844, 22.455], [9.655, 7.5, 15.78], [6.333, 9.934, 22.939], [6.324, 3.253, 24.467], [2.87, 4.934, 20.744], [4.583, 8.819, 22.65], [6.343, 2.253, 20.774], [4.577, 2.104, 24.036], [2.998, 3.644, 18.916], [4.579, 3.567, 22.642], [6.328, 5.004, 20.825], [8.081, 7.352, 24.044], [1.085, 8.823, 22.648], [1.086, 6.1, 22.456], [8.074, 3.573, 22.648], [1.023, 0.98, 20.409], [1.085, 7.357, 24.038], [2.834, 9.941, 22.941], [4.586, 6.096, 22.459], [6.248, 8.905, 18.37], [9.831, 10.191, 20.854], [2.829, 7.44, 20.653], [8.078, 2.106, 24.039], [9.837, 8.503, 24.47], [6.597, 7.616, 16.89], [7.806, 4.954, 18.685], [9.82, 5.014, 17.029], [8.436, 0.899, 17.186], [7.813, 2.334, 18.681], [4.74, 2.369, 18.795], [8.654, 7.408, 18.516], [3.925, 0.844, 16.19], [10.658, 2.735, 14.472], [8.216, 1.351, 10.398], [8.133, 6.291, 16.864], [7.142, 9.317, 14.626], [9.772, 9.783, 17.013], [0.822, 3.572, 16.193], [8.27, 3.328, 13.355], [0.775, 6.484, 16.83], [10.096, 2.369, 17.399], [4.36, 6.02, 15.937]]}, "run_times": ["melt and quench of 2 cells with the learned potential PET-MAD, 64 runs (160 atoms): 2,066 to 4,854 s each on 4 vCPUs (AMD EPYC, Intel Xeon).", "r²SCAN relaxation, 127 runs (160 atoms): 124 to 1,353 s each on 16 vCPUs (AMD EPYC, Intel Xeon).", "HSE06 single point, 4 runs (160 atoms): 469 to 1,361 s each on 16 vCPUs (AMD EPYC, Intel Xeon)."]}